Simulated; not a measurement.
{"formula": "Sr2Ni4SnGe3", "space_group": "P-4m2", "property": "plasma frequency and Fermi velocity", "method": {"name": "r²SCAN", "program": "The DFT code and BoltzTraP2 26.3.1", "known_error": "In our tests on 28 metals, its plasma frequencies missed the measured ones by 13% in the median and were mostly too high, most of all in the magnets Fe and FeSn, at 1.7 and 2.6 times the measured."}, "notes": ["BoltzTraP2 interpolated the bands from 288 irreducible k-points. The sums over the Fermi surface are at 300 K, without spin–orbit coupling. The plasma frequency is Drude's, unscreened. All electrons are taken to have one mean free path λ, which isn't calculated. Correlations that make electrons heavier are left out."], "values": {"plasma_frequency_eV": 4.36, "rms_fermi_velocity_1e5_m_per_s": 4.91, "resistivity_times_mean_free_path_1e-16_ohm_m2": 13.1, "lowest_plasma_frequency_eV": 2.95, "highest_plasma_frequency_eV": 4.91, "resistivity_times_mean_free_path_along_best_axis_1e-16_ohm_m2": 10.1, "resistivity_times_mean_free_path_along_worst_axis_1e-16_ohm_m2": 32.6}, "structure": {"cell": {"a": 4.249, "c": 9.992}, "sites": [["Sr", "2g", 0, 0.5, 0.2406], ["Ni", "1a", 0, 0, 0], ["Ni", "1b", 0.5, 0.5, 0], ["Ni", "2g", 0, 0.5, 0.6384], ["Sn", "1c", 0.5, 0.5, 0.5], ["Ge", "1d", 0, 0, 0.5], ["Ge", "2g", 0, 0.5, 0.8863]], "relaxed_in": "r²SCAN", "starting_structure": "a calculated one from the Alexandria database"}, "ground_state": {"method": "r²SCAN", "program": "dft", "energy_above_hull_meV_per_atom": 64, "magnetic_order": "none"}, "notes_on_the_results": {"notes": ["The plasma frequency is 4.91 eV in the ab plane and 2.95 along c, with a root mean square of 4.36. On their own k-mesh, these sums have 0.54 states per eV and atom at the Fermi level.", "The resistivity times λ is 10.1 × 10⁻¹⁶ Ω m² in the ab plane and 32.6 along c, with a harmonic mean of 13.1."]}, "run_times": {"this_property": ["r²SCAN single point with band energies (10 atoms, 256 k-points, bands at 50 k-points): 30 s on 4 vCPUs (AMD EPYC).", "r²SCAN single point with band energies, 4 runs (10 atoms, 256 k-points): from 17 s (bands at 126 k-points) to 38 s (bands at 320 k-points) on 16 vCPUs (AMD EPYC), summing to 1.9 min.", "BoltzTraP2, band interpolation and Boltzmann transport, 3 runs (10 atoms, 8 bands): from 4 s (50 irreducible k-points) to 5 s (288 irreducible k-points) on 4 vCPUs (AMD EPYC), summing to 14 s.", "Together these used 34 vCPU-minutes."]}}